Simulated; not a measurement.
{"formula": "Ba4PbCl10", "space_group": "R-3m", "property": "refractive index and optical absorption", "method": {"name": "r²SCAN+rVV10 by independent particles, moved to HSE06's gap, without excitons, local fields, phonons or spin–orbit coupling", "program": "dft", "known_error": "In our tests on 54 crystals with direct gaps over 1.2 eV, it missed the refractive index measured below the gap by 3% on average, while Abbe numbers were about a quarter too high, and absorption near the edge was often only half the measured."}, "notes": ["The onsets share the error of HSE06's gap. In our tests on ten halides of Tl or Pb, HSE06 without spin–orbit coupling missed the measured gap by 0.3 eV on average, either way.", "In our tests on five halides of Tl or Pb, HSE06's gap with the coupling was 0.4 to 1.0 eV narrower than the measured one.", "Coordinates of k are in the reciprocal axes of the conventional cell.", "The remaining notes are on the crystal's structure and ground state.", "Without spin–orbit coupling, the gap in r²SCAN+rVV10 of a halide of Tl or Pb is typically about 10% too narrow.", "With spin–orbit coupling a gap in r²SCAN+rVV10 is usually too narrow, so it needn't be nearer the real one than the gap without."], "caution": "Some of these results are doubtful; see the notes after them.", "values": {"refractive_index_at_long_wavelengths": 1.79, "electronic_permittivity": 3.2, "refractive_index_at_589_nm": 1.82, "birefringence_at_long_wavelengths": 0.0, "birefringence_at_589_nm": 0.001, "abbe_number": 34, "onset_of_direct_absorption_at_1_per_μm_eV": 5.56, "onset_above_band_gap_eV": 0.05, "onset_of_direct_absorption_at_10_per_μm_eV": 5.56, "direct_absorption_at_589_nm_per_μm": 0, "efficiency_of_an_ideal_solar_cell_0.5_μm_thick_by_direct_absorption_percent": 0.0}, "structure": {"cell": {"a": 5.117, "c": 62.314}, "sites": [["Ba", "6c", 0, 0, 0.2007], ["Ba", "6c", 0, 0, 0.3978], ["Pb", "3a", 0, 0, 0], ["Cl", "6c", 0, 0, 0.0474], ["Cl", "6c", 0, 0, 0.1499], ["Cl", "6c", 0, 0, 0.2516], ["Cl", "6c", 0, 0, 0.3474], ["Cl", "6c", 0, 0, 0.4487]], "relaxed_in": "r²SCAN+rVV10", "starting_structure": "a calculated one, made by putting other elements into a structure from the Materials Project or the Crystallography Open Database and relaxing it with the learned potential PET-OMat"}, "ground_state": {"method": "r²SCAN+rVV10", "program": "dft", "energy_above_hull_meV_per_atom": 22, "magnetic_order": "none"}, "notes_on_the_results": {"notes": ["Every transition is moved up by 0.62 eV, which makes the least direct gap 5.56 eV, as in HSE06. The band gap in HSE06 is 5.51 eV, and without phonons nothing is absorbed between the two.", "The transition across r²SCAN+rVV10's least direct gap, at a point near k = (0.42, 0, 1.17), is allowed: its Kane energy 2|p|²/m is 1.51 eV, as a mean over polarisations (2.2 across c and 0.14 along c).", "Up to 13 eV, the mean ε₂, smoothed by 0.1 eV, has peaks of 2.9 at 6.3 eV, 5.0 at 8.7 eV and 3.2 at 11.2 eV.", "Spin–orbit coupling, which is left out, narrows the least direct gap by 0.75 eV, and may move the onsets by as much."]}, "run_times": {"this_property": ["HSE06 single point with band energies (15 atoms, 16 k-points, bands at 4 k-points): 28 s on 16 vCPUs (Intel Xeon).", "r²SCAN+rVV10 single point with independent-particle optics (15 atoms, 49 k-points, 164 bands, k·p interpolation between the k-points): 87 s on 4 vCPUs (Intel Xeon).", "r²SCAN+rVV10 single point with independent-particle optics (15 atoms, 49 k-points, 1 k-point for the optics, 65 empty bands): 60 s on 4 vCPUs (Intel Xeon).", "Together these used 17 vCPU-minutes."]}}